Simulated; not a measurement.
{"formula": "Mo2B", "space_group": "I4/mcm", "property": "vacancy", "of": {"defect": "B vacancy", "charge": 0}, "method": {"name": "r²SCAN supercell, relaxed in a fixed cell", "program": "dft", "known_error": "In 25 pure metals the vacancy's energy was 0.3 eV from the measured one on average and up to 1.1 eV off; no alloy or metallic compound was checked, and of magnetic compounds only two oxides, whose O vacancies were 0.3 and 0.9 eV too high."}, "notes": ["It is in a supercell of 96 atoms that repeats every 11.1 Å.", "In the compound the chemical potential of B is at most its element's, and wherever it is lower, the vacancy costs less by as much."], "caution": "Some of these results are doubtful; see the notes after them.", "structure": {"cell": {"a": 5.539, "c": 4.749}, "sites": [["Mo", "8h", 0.1695, 0.6695, 0], ["B", "4a", 0, 0, 0.25]], "relaxed_in": "r²SCAN", "starting_structure": "a measured one from the Crystallography Open Database"}, "values": {"formation_energy_with_its_atom_put_in_its_element_eV": 2.23, "the_same_with_no_atom_moved_eV": 2.29, "element_as": "α-rhombohedral B (space group R-3m)", "change_of_net_moment_muB": 0.0}, "ground_state": {"method": "r²SCAN", "program": "dft", "energy_above_hull_meV_per_atom": 24, "magnetic_order": "none"}, "notes_on_the_results": {"notes": ["Another defect let the crystal relax to a form that is 6 meV per atom lower, so the crystal may be unstable, though in a metal so small a gain may come from the sampling of k-points.", "Relaxing moves the nearest atoms: 2 B by 0.02 Å inwards on average; 8 Mo by 0.03 Å inwards on average.", "The final run's finer k-points raised the vacancy's energy by 0.10 eV, which is included. A learned potential (PET-OMat) finds the crystal itself ready to distort, which may be its own error, so DFT started from the undistorted crystal. Other minima weren't looked for, and one may be lower.", "The remaining notes are on the crystal's structure and ground state.", "Learned potentials relaxed some other structures of this formula and put them higher, and DFT didn't calculate them, so one may still be lower."]}, "run_times": {"this_property": ["The learned potential PET-OMat, relaxations of a supercell with a vacancy (95 atoms, 1 defect position): 37 s on 16 vCPUs (AMD EPYC).", "r²SCAN relaxation in a fixed cell, 2 runs (16 k-points): 43 s (95 atoms, 5 steps) and 44 s (96 atoms, 4 steps) on 16 vCPUs (AMD EPYC).", "r²SCAN single point, 5 runs: from 22 s (6 atoms, 2,352 k-points) to 2.3 min (95 atoms, 147 k-points) on 16 vCPUs (AMD EPYC), summing to 6.0 min.", "r²SCAN single point (6 atoms, 256 k-points): 5 s on 4 vCPUs (AMD EPYC).", "Together these used 2.1 vCPU-hours.", "Its runs, timed or not, include those on the perfect crystal, but not any shared ones behind its element's energy."]}}